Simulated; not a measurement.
{"material": "amorphous SiO₂/largely crystalline HfO₂ with an oxide layer of 75% Pa and 25% Eu", "family": "dipole layers between amorphous silica and largely crystalline hafnia", "design": {"dopant": "Pa", "codopant": "Eu", "share": 25}, "added_cations_1e14_per_cm2": {"Eu": 1.81, "Pa": 5.44}, "method": "Learned potentials made this structure. NEP89 quenched the two films, and PET-MAD relaxed them, and then, with every mass set to 25 u, melted the middle of the stack at 5000 K, held it at 3200 K for 4.5 ps, cooled it to 1400 K in 9 ps and then to 100 K, and relaxed it. r²SCAN in VASP at 420 eV (PAW, Γ point, dipole correction) then relaxed it for up to 12 steps, towards 0.12 eV/Å. Atoms tagged 0 stayed where the potentials put them, and those tagged 2 moved as one body. A threshold shift is the vacuum step of a blank, which is the same stack with a layer of HfO₂, less this stack's. The learned potential is poor for open 4f shells, so it melted Y in place of Eu, and only the DFT relaxation tells the two apart. There Eu is trivalent, with its 4f electrons held in the core, so their levels are left out of the gap. Our DFT code has no PAW file of Eu, Gd or Yb with 4f in the core, so VASP calculated these cells. The undoped ones are our DFT code's.", "check_against_measurements": "This method missed its check: for six elements, differences between mean shifts were 0.32 V off, where 0.25 was allowed and predicting no change gives 0.44. That supports a large change's direction, and not its size. The other quantities are unchecked. No measured shift was compared for Eu. No measured shift was compared for Pa.", "limits": "There is no silicon channel, gate metal or fixed charge, and the layer was put at the interface by hand. The potentials have no explicit long-range electrostatics. PET-MAD's energies favour large dipoles more than r²SCAN's do, so it probably exaggerates differences between layers. The slab's free faces can set its gap. The melt's height is fixed by an assumed volume for each oxide, which the added thickness mostly repeats.", "note": "This is one small glass. Its step scatters from glass to glass by 0.6 to 1.2 V, depending on the layer, so only the mean of many is a prediction. A state's shares are of its weight inside VASP's PAW spheres, and another division would give other shares.", "zero_of_the_shifts": "The blank only adds HfO₂ to HfO₂, which should shift nothing, yet its vacuum step lies 0.26 ± 0.05 V from that of the stack with no layer, for an unknown cause. So the zero of these shifts is unsure by about that much, and those from the blank were mostly more negative than the measured ones.", "threshold_shift_of_all_cells_V": {"mean": -0.34, "standard_error": 0.055, "cells": 128, "mean_from_the_stack_with_no_layer": -0.075}, "r2SCAN": {"vacuum_step_hafnia_less_silica_eV": -1.127, "slab_gap_eV": 3.013, "highest_filled_state_shares": {"O": 0.9, "Si": 0.0, "Hf": 0.04, "Pa": 0.06, "Eu": 0.0}, "lowest_empty_state_shares": {"O": 0.03, "Si": 0.0, "Hf": 0.02, "Pa": 0.95, "Eu": 0.0}, "threshold_shift_V": -0.393, "largest_force_left_eV_per_angstrom": 0.059, "dopants": {"Eu": {"effective_coordination_number": 5.33, "oxygen_bond_angstrom": 2.321, "share_of_its_oxygens_on_Si": 0.45, "share_of_its_oxygens_on_Hf": 0.55}, "Pa": {"effective_coordination_number": 5.46, "oxygen_bond_angstrom": 2.18, "share_of_its_oxygens_on_Si": 0.18, "share_of_its_oxygens_on_Hf": 0.71}}, "Si_O_Si_bridges": 44, "oxygens_on_one_Si": 8, "O_O_bonds": 0}, "structure_from_the_learned_potentials": {"cell_angstrom": [10.5, 10.5, 30.0], "elements": "O Si O Si O O O Si O O Si Si O O Si Si O Si O Si O O O O O O Si O O Si Si O Si O O O O O O O O O Si O Si Si Si Si O O O O O O O O Si Si O O O O Si Si O O Si O O O O Si O O Hf O Hf O O O O O O O Hf Hf O Hf O O O O O O O O O O O Hf O Hf O O O Hf Hf O Hf O Hf O O O O Hf O O O O O Hf Hf Hf O Hf O Hf O O O O O Hf Hf O Hf Hf Hf O Hf O Hf O Pa O O O O O O O O O Pa Pa O Eu Pa O Pa Pa O O O O O Eu O O", "tags": "10011010111001110001011000111001110010000001100101111000100010110011111012112111111111122212211122222221211122212221212122211111222121122221112211111111111111111111111111", "positions_angstrom": [[6.016, 1.189, 12.491], [8.084, 5.656, 6.793], [2.458, 1.23, 7.99], [0.538, 1.458, 12.152], [3.972, 5.977, 10.086], [4.621, 7.228, 5.698], [1.826, 2.476, 12.516], [8.967, 0.831, 7.378], [5.108, 9.304, 12.956], [5.471, 8.085, 10.586], [2.886, 3.31, 11.572], [7.81, 8.662, 6.995], [7.625, 8.585, 8.628], [8.52, 7.014, 10.831], [3.043, 6.268, 11.393], [6.477, 9.062, 9.75], [8.011, 5.58, 8.422], [2.859, 3.557, 5.96], [8.404, 7.239, 6.467], [8.641, 8.509, 11.542], [5.014, 1.647, 7.436], [6.711, 10.396, 14.7], [9.722, 2.376, 11.838], [6.356, 9.006, 6.363], [0.539, 3.223, 8.158], [4.599, 8.04, 8.162], [5.946, 2.468, 11.525], [9.165, 4.475, 10.335], [3.911, 7.075, 12.459], [5.016, 5.669, 6.113], [3.93, 6.607, 8.588], [7.409, 9.463, 11.04], [1.23, 7.394, 9.4], [2.515, 4.845, 12.014], [9.648, 1.973, 6.429], [4.716, 5.544, 7.69], [0.973, 0.784, 10.717], [10.43, 6.488, 9.146], [6.643, 5.344, 6.028], [5.637, 10.237, 8.952], [2.336, 6.854, 8.346], [2.965, 3.714, 7.572], [6.07, 1.26, 8.583], [7.243, 3.422, 11.793], [5.295, 7.89, 12.227], [10.417, 3.417, 6.639], [4.815, 8.59, 6.633], [6.857, 0.626, 16.167], [9.85, 0.458, 8.672], [9.864, 9.373, 11.005], [6.418, 10.143, 17.424], [9.415, 4.785, 12.839], [1.753, 7.117, 10.916], [3.967, 4.629, 5.366], [7.546, 1.38, 7.936], [0.984, 8.976, 9.238], [5.421, 0.219, 13.676], [3.644, 0.997, 6.848], [3.87, 9.921, 6.418], [9.304, 4.615, 6.409], [4.47, 3.13, 11.801], [1.226, 3.705, 5.657], [9.004, 5.931, 9.677], [8.856, 3.726, 11.729], [8.76, 9.914, 6.59], [3.258, 1.998, 5.601], [0.143, 10.19, 9.859], [6.471, 6.973, 12.862], [5.979, 2.129, 9.932], [6.602, 2.692, 19.142], [0.196, 0.459, 13.329], [2.073, 2.758, 8.524], [3.29, 5.411, 18.758], [3.146, 9.166, 22.813], [8.357, 3.958, 19.371], [8.381, 7.812, 20.902], [1.393, 8.052, 23.098], [1.343, 7.714, 21.066], [7.868, 10.373, 20.183], [4.857, 0.162, 19.983], [2.976, 8.263, 19.13], [1.258, 5.317, 20.275], [4.881, 2.566, 21.04], [7.996, 6.103, 16.257], [3.162, 1.293, 20.506], [3.068, 6.687, 20.474], [3.248, 2.758, 19.145], [10.144, 0.139, 24.201], [8.393, 4.236, 24.627], [4.892, 4.236, 24.634], [1.138, 5.117, 17.029], [8.395, 1.43, 24.576], [1.396, 9.49, 24.625], [4.888, 7.855, 20.887], [8.467, 2.425, 20.912], [4.397, 7.639, 17.044], [10.143, 9.166, 22.812], [8.392, 9.488, 24.627], [4.893, 6.679, 24.577], [3.145, 5.386, 24.203], [10.141, 1.389, 22.616], [3.146, 0.135, 24.204], [1.391, 6.68, 24.57], [6.592, 7.965, 18.877], [1.39, 1.432, 24.573], [10.329, 1.419, 20.435], [10.107, 6.613, 20.477], [9.525, 5.61, 18.667], [6.644, 0.137, 24.203], [3.146, 3.916, 22.812], [8.392, 2.801, 23.101], [10.247, 2.979, 19.078], [6.64, 3.917, 22.813], [3.145, 1.389, 22.621], [4.894, 9.487, 24.63], [10.044, 6.626, 16.984], [6.638, 6.64, 22.621], [1.288, 7.804, 16.741], [6.641, 9.168, 22.811], [1.427, 2.507, 21.01], [10.143, 6.638, 22.617], [8.392, 8.052, 23.101], [6.642, 5.385, 24.205], [10.154, 1.964, 17.009], [4.882, 5.376, 20.773], [1.613, 4.032, 18.719], [1.556, 0.18, 19.98], [4.786, 9.012, 18.503], [1.396, 4.238, 24.627], [3.145, 6.639, 22.619], [4.897, 1.43, 24.579], [8.339, 5.276, 20.863], [8.395, 6.677, 24.571], [4.913, 3.994, 19.371], [6.625, 6.595, 20.478], [10.145, 3.914, 22.812], [4.894, 8.049, 23.102], [1.395, 2.8, 23.099], [10.145, 5.386, 24.2], [8.511, 3.36, 17.28], [6.519, 1.283, 20.536], [4.221, 0.844, 14.517], [4.893, 2.799, 23.104], [6.642, 1.391, 22.619], [3.51, 5.912, 16.331], [4.682, 3.927, 17.278], [5.342, 5.596, 15.406], [7.42, 4.281, 14.439], [3.446, 10.385, 17.575], [6.037, 2.0, 16.235], [9.036, 8.494, 16.612], [1.558, 2.381, 17.364], [2.251, 6.133, 14.58], [9.884, 0.439, 18.626], [8.345, 9.234, 18.52], [6.736, 4.267, 16.439], [8.488, 0.753, 16.255], [3.66, 1.919, 16.326], [1.478, 9.468, 17.952], [10.231, 8.044, 18.881], [8.107, 6.189, 14.009], [1.051, 4.464, 14.498], [10.117, 6.152, 14.967], [6.642, 5.175, 18.826], [8.836, 8.318, 13.158], [0.566, 0.108, 16.318], [2.482, 3.038, 10.04], [9.587, 9.908, 14.792], [10.432, 2.938, 15.192], [2.866, 3.749, 15.309]]}, "structure_after_r2SCAN": {"cell_angstrom": [10.5, 10.5, 30.0], "elements": "O Si O Si O O O Si O O Si Si O O Si Si O Si O Si O O O O O O Si O O Si Si O Si O O O O O O O O O Si O Si Si Si Si O O O O O O O O Si Si O O O O Si Si O O Si O O O O Si O O Hf O Hf O O O O O O O Hf Hf O Hf O O O O O O O O O O O Hf O Hf O O O Hf Hf O Hf O Hf O O O O Hf O O O O O Hf Hf Hf O Hf O Hf O O O O O Hf Hf O Hf Hf Hf O Hf O Hf O Pa O O O O O O O O O Pa Pa O Eu Pa O Pa Pa O O O O O Eu O O", "tags": "10011010111001110001011000111001110010000001100101111000100010110011111012112111111111122212211122222221211122212221212122211111222121122221112211111111111111111111111111", "positions_angstrom": [[5.96, 1.223, 12.497], [8.084, 5.656, 6.793], [2.458, 1.23, 7.99], [0.549, 1.483, 12.114], [3.97, 5.973, 10.084], [4.621, 7.228, 5.698], [1.811, 2.51, 12.493], [8.967, 0.831, 7.378], [5.009, 9.363, 12.916], [5.438, 8.111, 10.56], [2.877, 3.338, 11.567], [7.81, 8.662, 6.995], [7.625, 8.585, 8.628], [8.507, 7.029, 10.817], [3.033, 6.284, 11.381], [6.466, 9.066, 9.732], [8.011, 5.58, 8.422], [2.859, 3.557, 5.96], [8.404, 7.239, 6.467], [8.621, 8.539, 11.501], [5.014, 1.647, 7.436], [6.545, 10.474, 14.725], [9.73, 2.393, 11.792], [6.356, 9.006, 6.363], [0.539, 3.223, 8.158], [4.599, 8.04, 8.162], [5.924, 2.489, 11.513], [9.164, 4.49, 10.338], [3.892, 7.104, 12.433], [5.016, 5.669, 6.113], [3.93, 6.607, 8.588], [7.385, 9.49, 11.018], [1.226, 7.397, 9.392], [2.491, 4.872, 12.007], [9.648, 1.973, 6.429], [4.716, 5.544, 7.69], [0.995, 0.799, 10.687], [10.43, 6.488, 9.146], [6.643, 5.344, 6.028], [5.637, 10.237, 8.952], [2.336, 6.854, 8.346], [2.965, 3.714, 7.572], [6.07, 1.26, 8.583], [7.242, 3.408, 11.782], [5.246, 7.956, 12.195], [10.417, 3.417, 6.639], [4.815, 8.59, 6.633], [6.696, 0.784, 16.151], [9.85, 0.458, 8.672], [9.845, 9.399, 10.974], [6.253, 10.402, 17.476], [9.364, 4.786, 12.852], [1.743, 7.129, 10.911], [3.967, 4.629, 5.366], [7.546, 1.38, 7.936], [0.984, 8.976, 9.238], [5.293, 0.272, 13.654], [3.644, 0.997, 6.848], [3.87, 9.921, 6.418], [9.304, 4.615, 6.409], [4.465, 3.187, 11.788], [1.226, 3.705, 5.657], [9.001, 5.94, 9.673], [8.842, 3.727, 11.72], [8.76, 9.914, 6.59], [3.258, 1.998, 5.601], [0.156, 10.202, 9.847], [6.457, 7.099, 12.819], [5.961, 2.131, 9.928], [6.393, 2.938, 18.955], [0.203, 0.48, 13.275], [2.073, 2.758, 8.524], [3.082, 5.624, 18.614], [2.939, 9.439, 22.606], [8.188, 4.171, 19.207], [8.21, 8.087, 20.664], [1.186, 8.325, 22.891], [1.127, 7.954, 20.888], [7.766, 10.707, 20.06], [4.688, 0.414, 19.939], [2.748, 8.464, 19.014], [1.094, 5.554, 20.146], [4.688, 2.845, 20.851], [7.959, 6.169, 16.098], [2.964, 1.536, 20.328], [2.824, 6.889, 20.303], [3.071, 3.002, 18.98], [9.937, 0.412, 23.994], [8.186, 4.509, 24.42], [4.684, 4.509, 24.428], [1.022, 5.27, 16.858], [8.188, 1.704, 24.369], [1.189, 9.763, 24.418], [4.691, 8.146, 20.627], [8.26, 2.721, 20.746], [4.257, 7.969, 17.011], [9.936, 9.439, 22.605], [8.185, 9.761, 24.42], [4.686, 6.952, 24.371], [2.938, 5.659, 23.996], [9.934, 1.662, 22.41], [2.939, 0.408, 23.997], [1.184, 6.953, 24.363], [6.437, 8.172, 18.746], [1.182, 1.705, 24.367], [10.132, 1.615, 20.277], [9.939, 6.828, 20.305], [9.456, 5.747, 18.524], [6.437, 0.41, 23.996], [2.939, 4.189, 22.605], [8.185, 3.074, 22.894], [10.034, 3.148, 18.924], [6.433, 4.19, 22.607], [2.938, 1.662, 22.414], [4.687, 9.76, 24.424], [9.96, 6.802, 16.858], [6.431, 6.913, 22.414], [1.18, 7.977, 16.664], [6.434, 9.441, 22.604], [1.223, 2.767, 20.805], [9.936, 6.912, 22.41], [8.185, 8.325, 22.894], [6.435, 5.658, 23.998], [9.956, 2.165, 16.877], [4.704, 5.656, 20.585], [1.403, 4.211, 18.59], [1.361, 0.404, 19.936], [4.608, 9.209, 18.582], [1.189, 4.511, 24.42], [2.938, 6.912, 22.413], [4.69, 1.703, 24.373], [8.14, 5.547, 20.661], [8.188, 6.95, 24.364], [4.719, 4.236, 19.214], [6.451, 6.797, 20.29], [9.938, 4.187, 22.605], [4.686, 8.322, 22.895], [1.188, 3.074, 22.893], [9.938, 5.659, 23.993], [8.308, 3.519, 17.164], [6.34, 1.545, 20.359], [4.056, 0.884, 14.439], [4.686, 3.072, 22.897], [6.435, 1.664, 22.413], [3.374, 6.252, 16.3], [4.487, 4.16, 17.129], [5.233, 5.919, 15.439], [7.176, 4.449, 14.338], [3.236, 10.633, 17.669], [5.893, 2.175, 16.106], [8.866, 8.612, 16.545], [1.348, 2.569, 17.299], [2.231, 6.321, 14.561], [9.778, 0.549, 18.513], [8.181, 9.422, 18.46], [6.517, 4.424, 16.327], [8.327, 0.89, 16.237], [3.473, 2.066, 16.237], [1.296, 9.694, 17.878], [10.076, 8.217, 18.728], [8.066, 6.266, 13.941], [0.977, 4.625, 14.392], [10.091, 6.344, 14.833], [6.474, 5.387, 18.639], [8.799, 8.365, 13.111], [0.446, 0.306, 16.228], [2.484, 3.06, 10.034], [9.452, 9.999, 14.722], [10.285, 3.106, 15.125], [2.693, 3.855, 15.118]]}, "run_times": ["melt and quench of 2 cells with the learned potential PET-MAD, 64 runs (170 atoms): 2,748 to 5,863 s each on 4 vCPUs (AMD EPYC, Intel Xeon).", "r²SCAN relaxation in VASP, 128 runs (170 atoms): 1,240 to 6,112 s each on 16 vCPUs (AMD EPYC, Intel Xeon).", "HSE06 single point in VASP, 4 runs (170 atoms): 1,778 to 3,280 s each on 16 vCPUs (AMD EPYC)."]}